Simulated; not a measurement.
{"title": "an adsorbed WBr taking Br from the terrace, and leaving as WBr₂, on W(110) with 4 Br on the cell's terrace", "sort": "a metal adatom's uptake of a ligand, and its desorption", "process": "chemical etching, by neutral molecules or atoms in a vacuum, with no ions, light or solvent", "equation": "*WBr + *Br → WBr₂(g)", "notation": "A star marks an atom or group that is bound to the metal, and (g) one molecule in the gas. The adatom is written with every ligand that touches it, whether or not that also touches the terrace.", "surface": "W(110), with one W adatom as *WBr, and 4 further Br on the terrace in each cell (3.5 per nm²). A learned potential relaxed 240 arrangements, and DFT 3 of the lowest that have just those ligands on the adatom, a further Br near it and a whole terrace. The lowest that kept those ligands and the terrace in DFT began the search for paths. But the energies count from a form that r²SCAN+rVV10 puts about 0.06 eV lower. It came from a later check, which compared the minima that DFT had already met with any new ones that a learned potential proposed and DFT relaxed, with the further Br at any distance. Another may be lower still.", "series": [{"series": "A metal's adatom takes a ligand from the terrace and desorbs (the element that it takes: Br; the atoms of that element that it already has: 1; its other ligands, which are O atoms: 0; the atoms of that element on the cell's terrace: 4)", "what_changes": "the metal and its face", "here": "W on W(110)"}, {"series": "A metal's adatom takes a ligand from the terrace and desorbs (the metal and its face: W on W(110); the atoms of that element that it already has: 1; its other ligands, which are O atoms: 0; the atoms of that element on the cell's terrace: 4)", "what_changes": "the element that it takes", "here": "Br"}, {"series": "A metal's adatom takes a ligand from the terrace and desorbs (the metal and its face: W on W(110); the element that it takes: Br; its other ligands, which are O atoms: 0; the atoms of that element on the cell's terrace: 4)", "what_changes": "the atoms of that element that it already has", "here": 1}, {"series": "A metal's adatom takes a ligand from the terrace and desorbs (the metal and its face: W on W(110); the element that it takes: Br; the atoms of that element that it already has: 1; its other ligands, which are O atoms: 0)", "what_changes": "the atoms of that element on the cell's terrace", "here": 4}], "method": {"slab": "The slab was cut from the bulk crystal, with 4 atomic layers. The lowest 2 are held at the bulk's places. For this record DFT relaxed all but the 32 held atoms of the slab's 70 (W₆₅Br₅), in a periodic cell of 10.95 by 10.95 Å at 109° (1.13 nm²) that is 22.5 Å high.", "dft": "Plane-wave PAW DFT, with a cutoff of 510 eV (around which the plane waves fade out), a 3×3 mesh of k-points centred on Γ, Gaussian smearing of 0.2 eV and a dipole correction. Each gas is one molecule in a box, at the same cutoff. Structures were converged on r²SCAN+rVV10's own forces, to 0.03 eV/Å unless a doubt says otherwise, by our optimiser, in which a learned potential only chooses the next point. Each energy is then a single point with a search for lower electronic states, magnetic ones included. The values in rev-vdW-DF2 and RPBE are such single points on r²SCAN+rVV10's structures, and not those methods' own minima or saddles. RPBE has no dispersion term, so can put a state that dispersion binds, as it does a large adsorbed molecule, far too high.", "search": "Paths were searched with the potential PET-MAD (PET-MAD-S 1.6, learned from r²SCAN without spin), with D3(BJ) added. From 4 choices of reacting atoms it relaxed 380 poses with the bonds half made, tried to climb from 11 of them to saddles, and drove the bonds from 40 other starts, and found 46 paths, repeats included. The choices were of these sorts: with Br pulled along the terrace; with Br pulled off the terrace. 7 of the lowest paths were then tried in DFT. Each saddle has a negative curvature in DFT, and was followed down on both sides. A lower path, or another reaction altogether, may exist. Beside those counts, a second search from 49 new starts, with another learned potential, offered DFT three further paths. A further search with the first potential set a terrace's Br down all around the group, and pulled it in from 6 places where it came to rest. That gave no path, or none that looked clearly better, for DFT to follow. The path from those searches leaves out a move of over 1 Å on the terrace. So a learned potential tried 264 hops, turns and uptakes, in search of a whole route, with any minima that the terrace's symmetry or an exchange of like atoms relates taken as one. DFT sized 1 route, by a few steps of relaxation at new minima, and across the proposed modes of new saddles. The record gives the best that DFT then followed, with each saddle converged and followed down on both sides. Not every saddle's vibrations were calculated, and at those without, only a few directions were tested for a second negative curvature.", "zero_point_terms": "They are harmonic, from the vibrations of 9 atoms at and around the reacting bonds, with all the others held.", "warnings": "The optimiser's points go through the program's interface for dynamics, which can warn of a trajectory's energy whenever the search jumps to an unrelated structure. A real change of electronic state at a given structure shows against its single point, and is then listed as a doubt."}, "known_errors": ["This sort of step hasn't been checked against measurements. In a related check of 14 measured bonds of H, O, Cl and I atoms to metals, r²SCAN+rVV10 overbound by a mean 12% (28% in the four with a halogen), where RPBE erred by 5%.", "In 25 such steps whose site and path were searched again, from other seeds and harder, the barrier moved by a mean 0.09 eV (16%). It fell by 0.1 to 0.2 eV in four, and rose by 0.1 to 0.5 eV in six. ", "Energies are electronic ones, extrapolated to no smearing, with no zero-point, thermal or entropy terms and no spin–orbit coupling. They hold for this slab and coverage, and the slab's size wasn't varied for this case.", "The adatom stands for one that a step edge, an ion or earlier etching has supplied, and the cost of making it isn't included. Real metals often etch through a thicker reacted layer, or as dimers and trimers, which weren't calculated."], "doubts": ["The leaving molecule has an open shell, for which semilocal DFT without spin–orbit coupling is less sure. That bears only on the energies to the gas."], "reacting_bonds": {"mechanism_searched": "The adatom binds one more Br, which may also stay bound to the terrace. The path ends at the adsorbed WBr₂, if that has a minimum, and the desorption is then given only as an energy.", "bonds_to_form": ["W65–Br67"], "bonds_free_to_break_or_stay": ["W49–Br67", "W52–Br67", "W53–Br67"]}, "outcome": "Two saddles were found on the path. The step's largest rise is from the path's end to the products apart. At the path's end the new ligand is on 1 terrace atom.", "values": [{"quantity": "barrier", "definition": "The energy of saddle 2 less that of the surface before the step. It's the path's largest rise from a minimum to a later saddle.", "eV": {"r²SCAN+rVV10": 0.5, "rev-vdW-DF2": 0.35, "RPBE": 0.58}, "agreement": "The slab's 2 methods with dispersion span 0.15 eV, or 30% of r²SCAN+rVV10's value.", "zero_point_term_to_add_eV": {"r²SCAN+rVV10": -0.01}}, {"quantity": "reverse barrier", "definition": "The energy of saddle 2 less that of the path's end. It's the largest such rise on the way back from the path's end, from a minimum that has the new bond, and before any clearly lower one that lacks it.", "eV": {"r²SCAN+rVV10": 0.58, "rev-vdW-DF2": 0.51, "RPBE": 0.58}, "agreement": "The slab's 2 methods with dispersion span 0.07 eV, or 12% of r²SCAN+rVV10's value.", "zero_point_term_to_add_eV": {"r²SCAN+rVV10": -0.02}}, {"quantity": "largest rise", "definition": "Each method's own largest rise from one state to a later one, between the reactants and the products, among the states that it calculated. In r²SCAN+rVV10 it's from the path's end to the products apart.", "eV": {"r²SCAN+rVV10": 7.11, "rev-vdW-DF2": 7.25, "RPBE": 5.57}, "agreement": "The slab's 2 methods with dispersion span 0.14 eV, or 2% of r²SCAN+rVV10's value.", "zero_point_term_to_add_eV": {"r²SCAN+rVV10": -0.04}}, {"quantity": "reaction energy", "definition": "The energy of the products apart less that of the surface before the step. It's negative where the step releases energy. The surface after is the lowest of 3 relaxed forms.", "eV": {"r²SCAN+rVV10": 7.04, "rev-vdW-DF2": 7.09, "RPBE": 5.56}, "agreement": "The slab's 2 methods with dispersion agree on the sign, and span 0.05 eV, or 1% of r²SCAN+rVV10's value. RPBE, without dispersion, has the same sign as r²SCAN+rVV10.", "zero_point_term_to_add_eV": {"r²SCAN+rVV10": -0.03}}, {"quantity": "reaction energy before anything leaves", "definition": "The energy of the path's end less that of the surface before the step. The path's end may not be the adsorbed product's lowest form.", "eV": {"r²SCAN+rVV10": -0.07, "rev-vdW-DF2": -0.16, "RPBE": -0.01}, "agreement": "The slab's 2 methods with dispersion agree on the sign, and span 0.09 eV.", "zero_point_term_to_add_eV": {"r²SCAN+rVV10": 0.0}}, {"quantity": "desorption energy of what leaves", "definition": "The energy of the products apart less that of the path's end. It includes the surface's relaxation afterwards, and no barrier to it was searched for. The path's end may not be the adsorbed product's lowest form.", "eV": {"r²SCAN+rVV10": 7.11, "rev-vdW-DF2": 7.25, "RPBE": 5.57}, "agreement": "The slab's 2 methods with dispersion agree on the sign, and span 0.14 eV, or 2% of r²SCAN+rVV10's value. RPBE, without dispersion, has the same sign as r²SCAN+rVV10.", "zero_point_term_to_add_eV": {"r²SCAN+rVV10": -0.04}}], "rate_constants": {"about": "log₁₀ of rates in s⁻¹ over one saddle at one site, by harmonic transition-state theory. Each takes its method's energies, and r²SCAN+rVV10's quantum vibrations of the atoms that the zero-point terms cover, with those under 50 cm⁻¹ raised to that. The spread is that of the methods with dispersion. It isn't the whole error, since tunnelling, other paths, anharmonic motion and the other atoms' entropy are left out. None is given where a barrier is too low for the theory, or from a molecule that the method binds by under 3kT. They haven't been checked against measurements, and aren't rates of growth or etching.", "tables": [{"of": "From the surface before the step over saddle 2. The products lie above this saddle, so the whole step can be far slower.", "rates": [{"celsius": 25, "log10_per_second": {"r²SCAN+rVV10": 4.5, "rev-vdW-DF2": 7.0, "RPBE": 3.2}, "spread_in_decades": 2.5}, {"celsius": 250, "log10_per_second": {"r²SCAN+rVV10": 8.1, "rev-vdW-DF2": 9.5, "RPBE": 7.4}, "spread_in_decades": 1.4}, {"celsius": 600, "log10_per_second": {"r²SCAN+rVV10": 10.0, "rev-vdW-DF2": 10.9, "RPBE": 9.6}, "spread_in_decades": 0.9}]}, {"of": "Backwards from the path's end over saddle 2.", "rates": [{"celsius": 25, "log10_per_second": {"r²SCAN+rVV10": 3.3, "rev-vdW-DF2": 4.4, "RPBE": 3.1}, "spread_in_decades": 1.1}, {"celsius": 250, "log10_per_second": {"r²SCAN+rVV10": 7.4, "rev-vdW-DF2": 8.1, "RPBE": 7.4}, "spread_in_decades": 0.7}, {"celsius": 600, "log10_per_second": {"r²SCAN+rVV10": 9.7, "rev-vdW-DF2": 10.0, "RPBE": 9.6}, "spread_in_decades": 0.3}]}]}, "notes": ["In the surface after the step the other adsorbed Br atoms are in the lowest arrangement that was relaxed for this record, so the energies to the gas include their rearranging.", "A separate search found no form of the adsorbed product that lies more than 0.05 eV below the path's end in r²SCAN+rVV10.", "rev-vdW-DF2's values are less sure, since the program warned of the surface before the step (density in vacuum).", "RPBE's values are less sure, since the program warned of the surface before the step (density in vacuum)."], "states": {"about": "All of these are r²SCAN+rVV10's, unless a key names another method. An atom's number is its place in the cell, and a bonded neighbour is any atom within about 1.3 times the sum of the covalent radii, which at a saddle can be a mere contact. Energies count from the surface before the step, with any arriving gas far away. An imaginary wavenumber is from DFT's curvature along a direction that the optimiser's model gave, so its size is a lower limit. Atoms' moments are Hirshfeld's. Where a molecule has no bound empty level, its LUMO is a state of its box. A d band's centre is taken from 10 eV below the Fermi level to 5 eV above. The dipole is the whole cell's, and is positive where its positive end is on top.", "in_order": [{"state": "the surface before the step", "is": "a minimum", "energy_eV": 0.0, "lengths_Å": {"W65–Br67": 4.0, "W49–Br67": 2.66, "W52–Br67": 2.66, "W53–Br67": 2.74}, "bonded_neighbours_Å": {"W49": "Br67 2.66, 11 W at 2.68 to 3.26", "W52": "Br67 2.66, 10 W at 2.66 to 3.17", "W53": "10 W at 2.71 to 3.21, Br67 2.74, Br68 2.77", "W65": "Br66 2.44, W61 2.50, W50 2.50, W62 2.68, W49 2.88", "Br67": "W52 2.66, W49 2.66, W53 2.74"}, "bader_charges_e": {"W49": 0.24, "W52": 0.15, "W53": 0.17, "W65": 0.3, "Br67": -0.51}, "work_function_eV": 4.85, "d_band_centres_from_the_fermi_level_eV": {"W49": -0.35, "W52": -0.42, "W53": -0.47, "W65": 0.25}, "dipole_e_Å": 0.14}, {"state": "the path's start", "is": "a minimum", "energy_eV": 0.0, "lengths_Å": {"W65–Br67": 4.0, "W49–Br67": 2.66, "W52–Br67": 2.66, "W53–Br67": 2.74}}, {"state": "saddle 1", "is": "a saddle", "energy_eV": 0.28, "lengths_Å": {"W65–Br67": 4.09, "W49–Br67": 2.66, "W52–Br67": 2.66, "W53–Br67": 2.74}, "angles_deg": {"W49–Br67–W65": 47, "W52–Br67–W65": 101, "W53–Br67–W65": 100}, "imaginary_wavenumber_per_cm": 56, "bonded_neighbours_Å": {"W49": "Br67 2.66, 11 W at 2.69 to 3.22", "W52": "10 W at 2.66 to 3.15, Br67 2.66", "W53": "10 W at 2.72 to 3.20, Br67 2.74, Br68 2.77", "W65": "W61 2.47, W50 2.48, W62 2.62, W49 2.99, Br66 2.51", "Br67": "W49 2.66, W52 2.66, W53 2.74"}, "bader_charges_e": {"W49": 0.22, "W52": 0.14, "W53": 0.16, "W65": 0.18, "Br67": -0.53}, "work_function_eV": 4.43, "dipole_e_Å": 0.41}, {"state": "intermediate 1", "is": "a minimum", "energy_eV": 0.23, "lengths_Å": {"W65–Br67": 4.04, "W49–Br67": 2.66, "W52–Br67": 2.66, "W53–Br67": 2.74}, "other_bonds_since_the_reactants": "W62–Br66 formed"}, {"state": "saddle 2", "is": "a saddle", "energy_eV": 0.5, "lengths_Å": {"W65–Br67": 3.25, "W49–Br67": 2.66, "W52–Br67": 2.81, "W53–Br67": 3.54}, "angles_deg": {"W49–Br67–W65": 57, "W52–Br67–W65": 110, "W53–Br67–W65": 98}, "imaginary_wavenumber_per_cm": 76, "bonded_neighbours_Å": {"W49": "Br67 2.66, 11 W at 2.69 to 3.19", "W52": "10 W at 2.69 to 3.19, Br67 2.81", "W53": "10 W at 2.67 to 3.16, Br68 2.73", "W65": "W61 2.46, W50 2.48, W62 2.87, W49 2.87, Br66 2.52", "Br67": "W49 2.66, W52 2.81"}, "bader_charges_e": {"W49": 0.23, "W52": 0.15, "W53": 0.11, "W65": 0.2, "Br67": -0.56}, "work_function_eV": 4.29, "dipole_e_Å": 0.49, "other_bonds_since_the_reactants": "W62–Br66 formed"}, {"state": "the path's end", "is": "a minimum", "energy_eV": -0.07, "lengths_Å": {"W65–Br67": 2.48, "W49–Br67": 2.78, "W52–Br67": 3.86, "W53–Br67": 3.93}, "bonded_neighbours_Å": {"W49": "11 W at 2.68 to 3.20, Br67 2.78", "W52": "10 W at 2.65 to 3.16", "W53": "10 W at 2.67 to 3.18, Br68 2.71", "W65": "Br66 2.48, Br67 2.48, W61 2.52, W50 2.52, W62 2.95, W49 2.95", "Br67": "W65 2.48, W49 2.78"}, "bader_charges_e": {"W49": 0.23, "W52": 0.03, "W53": 0.09, "W65": 0.41, "Br67": -0.54}, "work_function_eV": 4.28, "dipole_e_Å": 0.5, "other_bonds_since_the_reactants": "W62–Br66 formed"}, {"state": "the surface after the step", "is": "a minimum", "bonded_neighbours_Å": {"W49": "10 W at 2.66 to 3.16", "W52": "10 W at 2.67 to 3.20, Br70 2.70", "W53": "10 W at 2.66 to 3.15"}, "bader_charges_e": {"W49": -0.01, "W52": 0.08, "W53": -0.01}, "work_function_eV": 4.43, "dipole_e_Å": 0.41}, {"state": "the leaving gas", "is": "a molecule of WBr₂", "lengths_Å": {"W65–Br67": 2.4}, "bonded_neighbours_Å": {"W65": "Br67 2.40, Br66 2.40", "Br67": "W65 2.40"}, "bader_charges_e": {"W65": 1.01, "Br67": -0.5}, "moments_muB": {"molecule": 4.0, "W65": 3.77, "Br66": 0.11, "Br67": 0.11}, "homo_lumo_gap_eV": {"r²SCAN+rVV10": 0.9}}]}, "structures": {"about": "Positions in Å of the reacting groups and the atoms that hold them, with the vacuum along +z. The minima and saddles are r²SCAN+rVV10's. The slab is periodic in its plane, so two bonded atoms may be printed a cell apart.", "the path's start": "W49 3.54 5.22 12.76; W50 2.77 7.78 12.62; W52 4.53 2.61 12.63; W53 6.38 5.12 12.75; W61 0.87 5.10 12.63; W62 0.03 7.71 12.75; W65 1.68 6.55 14.51; Br66 1.48 6.75 16.94; Br67 4.85 4.12 14.80", "saddle 1": "W49 3.58 5.19 12.74; W50 2.76 7.75 12.64; W52 4.53 2.61 12.63; W53 6.38 5.12 12.75; W61 0.89 5.12 12.65; W62 0.01 7.73 12.77; W65 1.61 6.58 14.51; Br66 -0.07 7.72 15.97; Br67 4.87 4.12 14.80", "saddle 2": "W49 3.64 5.17 12.67; W50 2.74 7.72 12.66; W52 4.54 2.64 12.69; W53 6.41 5.14 12.66; W61 0.88 5.12 12.63; W62 0.00 7.73 12.78; W65 1.82 6.37 14.53; Br66 -0.06 7.71 15.56; Br67 4.04 4.06 15.06", "the path's end": "W49 3.64 5.14 12.72; W50 2.74 7.73 12.67; W52 4.53 2.61 12.61; W53 6.39 5.13 12.67; W61 0.89 5.14 12.67; W62 -0.03 7.75 12.73; W65 1.81 6.44 14.62; Br66 -0.09 7.77 15.50; Br67 3.66 5.03 15.49"}, "run_times": ["search for an adatom's site with the learned potential PET-MAD and D3(BJ), 2 runs (70 atoms): 268 to 323 s each on 16 vCPUs (AMD EPYC, Intel Xeon).", "r²SCAN+rVV10 relaxation, with the learned potential PET-MAD choosing the steps, 14 runs (67 to 70 atoms): 106 to 392 s each on 16 vCPUs (AMD EPYC, AMD EPYC 9755, Intel Xeon).", "r²SCAN+rVV10 single point, with a search for lower electronic states, 20 runs (67 to 70 atoms): 663 to 1,832 s each on 16 vCPUs (AMD EPYC, AMD EPYC 9755, Intel Xeon, Intel Xeon 6975P-C).", "r²SCAN+rVV10 relaxations of a molecule in the DFT code, from several shapes and spins (3 atoms): 1,184 s on 8 vCPUs (AMD EPYC).", "starts for a second search with the learned potential PET-MAD and D3(BJ), 2 runs (70 atoms): 150 to 201 s each on 8 vCPUs (AMD EPYC, Intel Xeon).", "searches for saddles and their ends with a learned potential, and not DFT, 7 runs (70 atoms): 33 to 110 s each on one shared H100.", "single points on a second search's paths with the learned potential PET-MAD and D3(BJ), 2 runs (70 atoms): 33 to 46 s each on 4 vCPUs (Intel Xeon).", "search for the step's paths with the learned potential PET-MAD and D3(BJ), 2 runs (70 atoms): 565 to 1,074 s each on 16 vCPUs (Intel Xeon).", "r²SCAN+rVV10 search for saddles and their ends in the DFT code, with the learned potential PET-MAD choosing the steps, 2 runs (70 atoms): 2,015 to 3,613 s each on 16 vCPUs (AMD EPYC, AMD EPYC 9755).", "relaxations with the learned potential PET-MAD and D3(BJ) (67 atoms): 153 s on 8 vCPUs (AMD EPYC).", "r²SCAN+rVV10 relaxation of a molecule in the DFT code, with the learned potential PET-MAD choosing the steps, 2 runs (3 atoms): 93 to 253 s each on 8 vCPUs (AMD EPYC, Intel Xeon).", "r²SCAN+rVV10 single point of a molecule in the DFT code, with a search for lower electronic states, 2 runs (3 atoms): 32 to 88 s each on 8 vCPUs (AMD EPYC, Intel Xeon).", "rev-vdW-DF2 single point of a molecule in the DFT code, with a search for lower electronic states (3 atoms): 36 s on 8 vCPUs (Intel Xeon).", "RPBE single point of a molecule in the DFT code, with a search for lower electronic states (3 atoms): 23 s on 8 vCPUs (Intel Xeon).", "rev-vdW-DF2 single point, with a search for lower electronic states, 2 runs (70 atoms): 364 to 498 s each on 16 vCPUs (AMD EPYC 9755, Intel Xeon 6975P-C).", "RPBE single point, with a search for lower electronic states, 2 runs (70 atoms): 341 to 502 s each on 16 vCPUs (Intel Xeon 6975P-C).", "rev-vdW-DF2 single points on 3 structures in the DFT code, with a search for lower electronic states (70 atoms): 438 s on 32 vCPUs (AMD EPYC).", "RPBE single points on 3 structures in the DFT code, with a search for lower electronic states (70 atoms): 672 s on 32 vCPUs (Intel Xeon).", "r²SCAN+rVV10 force constants by finite differences in the DFT code, 6 runs (67 to 70 atoms): 1,273 to 3,214 s each on 16 vCPUs (AMD EPYC 9755, Intel Xeon, Intel Xeon 6975P-C).", "r²SCAN+rVV10 force constants by finite differences in the DFT code (3 atoms): 219 s on 8 vCPUs (Intel Xeon).", "search for paths from an adatom's other sides with the learned potential PET-MAD and D3(BJ) (70 atoms): 619 s on 16 vCPUs (AMD EPYC).", "relaxations with a learned potential, and not DFT (70 atoms): 1 s on one shared H100.", "r²SCAN+rVV10 rough relaxation of a proposed saddle across its mode in the DFT code, with the learned potential PET-MAD choosing the steps, 3 runs (70 atoms): 134 to 164 s each on 16 vCPUs (AMD EPYC 9755).", "r²SCAN+rVV10 rough relaxation of a proposed minimum in the DFT code, with the learned potential PET-MAD choosing the steps, 2 runs (70 atoms): 156 to 353 s each on 16 vCPUs (AMD EPYC 9755).", "rev-vdW-DF2 single points on 3 structures in the DFT code, with a search for lower electronic states (70 atoms): 1,431 s on 16 vCPUs (AMD EPYC 9755).", "RPBE single points on 3 structures in the DFT code, with a search for lower electronic states (70 atoms): 1,722 s on 16 vCPUs (AMD EPYC 9755)."]}